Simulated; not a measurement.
{"formula": "CsH2PO4", "space_group": "P2_1/c", "property": "orbital make-up of the electronic states", "method": {"name": "r²SCAN, with Löwdin's projections of the states", "program": "our DFT code", "known_error": "In our tests on 61 crystals, our DFT code and VASP agreed within 0.05 eV on a centre and 1 point on a share nine times in ten, but another choice of orbitals often changes a share by 10 to 60% of itself, and typically moves a centre by 0.1 eV, or by 0.3 for an early metal's d and 0.7 for a metal's p."}, "notes": ["Our DFT code projects the states on free atoms' orbitals, made orthogonal by Löwdin's method, and our own script averages over energy, so counts and shares are approximate.", "A shell's centre is the mean energy of the middle 80% of its filled states, over all its element's atoms, and its marks are the means around their 10% and 90% points. Its count includes its share of the bonds, so a formally empty shell has one too.", "What a shell has below the lowest energy that is counted, as in the 2s bands of N, O and F, is left out, so its count can be short.", "Energies are from the valence-band top, and states are counted down to −12 eV, or −17 for Cs 5p. A shell may have gaps between its marks, so its centre is a mean and needn't be a level. Weight in a distant band can pull a mark far out, and the centre too.", "The shares of the highest filled and the lowest empty state are means over any states that are degenerate with them. Those within 0.3 eV can differ, since a flatter band nearby can outweigh that state.", "The empty d shell of Cs isn't projected on, so the other atoms' shares take in part of that weight.", "These states are calculated without spin–orbit coupling, which would split Cs 5p.", "The remaining notes are on the crystal's structure and ground state.", "The gap in r²SCAN is typically 20 to 30% too narrow, by our tests."], "caution": "Some of these results are doubtful; see the notes after them.", "values": {"filled_shells": {"Cs 5p": {"electrons_per_atom": 6.0, "centre_eV": -5.74, "lower_mark_eV": -6.0, "upper_mark_eV": -4.7}, "H 1s": {"electrons_per_atom": 0.4, "centre_eV": -7.73, "lower_mark_eV": -9.3, "upper_mark_eV": -4.2}, "P 3p": {"electrons_per_atom": 1.1, "centre_eV": -5.02, "lower_mark_eV": -8.0, "upper_mark_eV": -2.3}, "O 2p": {"electrons_per_atom": 5.1, "centre_eV": -2.69, "lower_mark_eV": -7.2, "upper_mark_eV": -0.4}}, "shares_within_0.3_eV_of_the_valence_band_top_percent": {"O 2p": 98, "the rest": 2}, "shares_within_0.3_eV_of_the_conduction_band_bottom_percent": {"H 1s": 4, "O 2p": 3, "the rest": 93}, "shares_of_the_highest_filled_state_percent": {"O 2p": 99, "the rest": 1}, "shares_of_the_lowest_empty_state_percent": {"H 1s": 4, "O 2p": 1, "the rest": 95}}, "structure": {"cell": {"a": 4.917, "b": 6.309, "c": 15.835, "beta": 107.21}, "sites": [["Cs", "4e", 0.2416, 0.2482, 0.3826], ["H", "4e", 0.1772, 0.7425, 0.4271], ["H", "4e", 0.4581, 0.0178, 0.7361], ["P", "4e", 0.2902, 0.236, 0.1311], ["O", "4e", 0.0002, 0.2458, 0.054], ["O", "4e", 0.2817, 0.0525, 0.6841], ["O", "4e", 0.2916, 0.0448, 0.1891], ["O", "4e", 0.4756, 0.7433, 0.412]], "relaxed_in": "r²SCAN", "starting_structure": "a calculated one from the Materials Project"}, "ground_state": {"method": "r²SCAN", "program": "our DFT code", "energy_above_hull_meV_per_atom": 0, "magnetic_order": "none"}, "notes_on_the_results": {"notes": ["The highest energy at which Cs 5p holds most of the states is −5.49 eV, with no empty range between that and the next filled states.", "The rest of the states lies in shells that aren't named, such as most elements' outer s, or in no orbital, as between the atoms. At the conduction-band bottom it is so large that the named shells are a poor description. Most metals' empty p shells aren't projected on, so their neighbours' counts and shares take in part of that weight."]}, "run_times": {"this_property": ["Our DFT code, r²SCAN single point with density of states (32 atoms, 60 k-points, 396-point k-mesh for the density of states): 63 s on 16 vCPUs (AMD EPYC)."]}}